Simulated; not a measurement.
{"series": "The (32-54) twin boundary in hcp crystals", "what_changes": "the crystal", "about": "These values are gathered from the members' own records, and the series may have further members that aren't given here. A pair of members is compared in the methods that have both. The methods disagree on it if two put it in opposite orders, each by more than any stated margin, and it's otherwise too close to tell if one is within that margin. Signs are counted likewise. A percentage is null where the mean size is within the margin. Agreement between methods doesn't show that they're right.", "quantities": [{"quantity": "the boundary's energy, in J/m²", "methods_and_checks": [{"for": ["Co"], "about": "DFT at 0 K in the DFT code, on the lowest form that a search with potentials found, but for any that was set aside. The parted faces keep the boundary's repeat, with no larger reconstruction, and may keep part of the boundary. This sort missed its lab check, of clean boundaries in metals. The median of three of our higher-energy boundaries stood for a polycrystal. The energies were measured hot, and ours are at 0 K. Works of separation are unchecked."}, {"for": ["Ru"], "about": "DFT at 0 K in the DFT code, on the lowest form that a search with potentials found, but for any that was set aside. r²SCAN relaxed it, and PBEsol and RPBE are single points, scaled to their own bulk volumes. The parted faces keep the boundary's repeat, with no larger reconstruction, and may keep part of the boundary. This sort missed its lab check, of clean boundaries in metals. The median of three of our higher-energy boundaries stood for a polycrystal. The energies were measured hot, and ours are at 0 K. Works of separation are unchecked."}], "members": [{"member": "Co"}, {"member": "Ru", "r²SCAN": 2.175, "PBEsol": 2.313, "RPBE": 1.985}]}, {"quantity": "the work of separation, in J/m²", "methods_and_checks": [{"for": ["Co"], "about": "DFT at 0 K in the DFT code, on the lowest form that a search with potentials found, but for any that was set aside. The parted faces keep the boundary's repeat, with no larger reconstruction, and may keep part of the boundary. This sort missed its lab check, of clean boundaries in metals. The median of three of our higher-energy boundaries stood for a polycrystal. The energies were measured hot, and ours are at 0 K. Works of separation are unchecked."}, {"for": ["Ru"], "about": "DFT at 0 K in the DFT code, on the lowest form that a search with potentials found, but for any that was set aside. r²SCAN relaxed it, and PBEsol and RPBE are single points, scaled to their own bulk volumes. The parted faces keep the boundary's repeat, with no larger reconstruction, and may keep part of the boundary. This sort missed its lab check, of clean boundaries in metals. The median of three of our higher-energy boundaries stood for a polycrystal. The energies were measured hot, and ours are at 0 K. Works of separation are unchecked."}], "members": [{"member": "Co"}, {"member": "Ru", "r²SCAN": 4.8, "PBEsol": 5.15, "RPBE": 3.99}]}, {"quantity": "the excess volume, in Å³/Å²", "methods_and_checks": [{"for": ["Co"], "about": "DFT at 0 K in the DFT code, on the lowest form that a search with potentials found, but for any that was set aside. The parted faces keep the boundary's repeat, with no larger reconstruction, and may keep part of the boundary. This sort missed its lab check, of clean boundaries in metals. The median of three of our higher-energy boundaries stood for a polycrystal. The energies were measured hot, and ours are at 0 K. Works of separation are unchecked."}, {"for": ["Ru"], "about": "DFT at 0 K in the DFT code, on the lowest form that a search with potentials found, but for any that was set aside. r²SCAN relaxed it, and PBEsol and RPBE are single points, scaled to their own bulk volumes. The parted faces keep the boundary's repeat, with no larger reconstruction, and may keep part of the boundary. This sort missed its lab check, of clean boundaries in metals. The median of three of our higher-energy boundaries stood for a polycrystal. The energies were measured hot, and ours are at 0 K. Works of separation are unchecked."}], "members": [{"member": "Co"}, {"member": "Ru", "r²SCAN": 0.31}]}]}